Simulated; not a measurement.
{"series": "A radical breaks one of a surface atom's bonds (the etchant: Cl; the surface: Si(100)-(2×1), with one Cl on each dimer atom; the site: 1; the atom's end groups: Cl; the atom's bonds to the solid: 3; the atom that the radical attacks: the reacting one; the atom's replaced neighbours: 3 Ge; the kind of bond: one to the solid)", "what_changes": "the bond", "about": "These values are gathered from the members' own records, and the series may have further members that aren't given here. A pair of members is compared in the methods that have both. The methods disagree on it if two put it in opposite orders, each by more than any stated margin, and it's otherwise too close to tell if one is within that margin. Signs are counted likewise. A percentage is null where the mean size is within the margin. Agreement between methods doesn't show that they're right.", "quantities": [{"quantity": "the adsorption energy, in eV", "methods_and_checks": ["Plane-wave PAW DFT on slabs in the DFT code, with no zero-point terms. A learned potential proposed the structures, r²SCAN+rVV10 converged them, and any other method is a single point on those. For five abstractions of H from silanes and germane by H or Br atoms in the gas, whose measured activation energies are 0.03 to 0.22 eV, r²SCAN+rVV10 and HSE06-D3(BJ) gave no barrier, and CCSD(T) on r²SCAN+rVV10's paths was 67% too low, so all missed our mark. The highest step of one atom's removal didn't predict the measured activation energies of eight whole etches of Si and SiO₂, and missed our mark. Three of those, all by halogens or their atoms, had a stage for which no path to a stable product was found, and the other five were off by 0.8 eV on average (about 80%). RPBE has no dispersion term, so can put a state that dispersion binds, as it does a large adsorbed molecule, far too high. The methods' agreement is therefore also counted without it."], "members": [{"member": "to *Ge (a back bond)", "note": "Its own record lists a doubt. One of its states has partly filled levels, and so no true spin state.", "r²SCAN+rVV10": -0.38, "HSE06-D3(BJ)": -0.24, "rev-vdW-DF2": -0.52, "RPBE": 0.16}, {"member": "to *GeCl (a dimer bond)", "note": "Its own record lists a doubt. One of its states has partly filled levels, and so no true spin state.", "r²SCAN+rVV10": -0.37, "HSE06-D3(BJ)": -0.3, "rev-vdW-DF2": -0.47, "RPBE": -0.14}], "agreement": {"margin": 0.03, "all methods but RPBE": {"on_each_member's_sign": {"agree": 2, "disagree": 0}, "on_each_pair's_order": {"agree": 0, "disagree": 1}}, "all methods": {"on_each_member's_sign": {"agree": 1, "disagree": 1}, "on_each_pair's_order": {"agree": 0, "disagree": 1}}, "HSE06-D3(BJ) against r²SCAN+rVV10": {"on_each_member's_sign": {"agree": 2, "disagree": 0}, "on_each_pair's_order": {"agree": 0, "disagree": 0, "too_close_to_tell": 1}, "mean_difference": 0.105, "mean_absolute_difference_as_percent_of_the_mean_size": 28.0, "mean_absolute_difference_in_changes_between_members_as_percent_of_their_mean_size": null}, "rev-vdW-DF2 against r²SCAN+rVV10": {"on_each_member's_sign": {"agree": 2, "disagree": 0}, "on_each_pair's_order": {"agree": 0, "disagree": 0, "too_close_to_tell": 1}, "mean_difference": -0.12, "mean_absolute_difference_as_percent_of_the_mean_size": 32.0, "mean_absolute_difference_in_changes_between_members_as_percent_of_their_mean_size": null}, "RPBE against r²SCAN+rVV10": {"on_each_member's_sign": {"agree": 1, "disagree": 1}, "on_each_pair's_order": {"agree": 0, "disagree": 0, "too_close_to_tell": 1}, "mean_difference": 0.385, "mean_absolute_difference_as_percent_of_the_mean_size": 102.7, "mean_absolute_difference_in_changes_between_members_as_percent_of_their_mean_size": null}}}, {"quantity": "the reaction energy, in eV", "methods_and_checks": ["Plane-wave PAW DFT on slabs in the DFT code, with no zero-point terms. A learned potential proposed the structures, r²SCAN+rVV10 converged them, and any other method is a single point on those. For five abstractions of H from silanes and germane by H or Br atoms in the gas, whose measured activation energies are 0.03 to 0.22 eV, r²SCAN+rVV10 and HSE06-D3(BJ) gave no barrier, and CCSD(T) on r²SCAN+rVV10's paths was 67% too low, so all missed our mark. The highest step of one atom's removal didn't predict the measured activation energies of eight whole etches of Si and SiO₂, and missed our mark. Three of those, all by halogens or their atoms, had a stage for which no path to a stable product was found, and the other five were off by 0.8 eV on average (about 80%). RPBE has no dispersion term, so can put a state that dispersion binds, as it does a large adsorbed molecule, far too high. The methods' agreement is therefore also counted without it."], "members": [{"member": "to *Ge (a back bond)", "note": "Its own record lists a doubt. One of its states has partly filled levels, and so no true spin state.", "r²SCAN+rVV10": -1.6, "HSE06-D3(BJ)": -1.5, "rev-vdW-DF2": -1.64, "RPBE": -0.92}, {"member": "to *GeCl (a dimer bond)", "note": "Its own record lists a doubt. One of its states has partly filled levels, and so no true spin state.", "r²SCAN+rVV10": -1.72, "HSE06-D3(BJ)": -1.69, "rev-vdW-DF2": -1.7, "RPBE": -0.89}], "agreement": {"margin": 0.03, "all methods but RPBE": {"on_each_member's_sign": {"agree": 2, "disagree": 0}, "on_each_pair's_order": {"agree": 1, "disagree": 0}}, "all methods": {"on_each_member's_sign": {"agree": 2, "disagree": 0}, "on_each_pair's_order": {"agree": 0, "disagree": 0, "too_close_to_tell": 1}}, "HSE06-D3(BJ) against r²SCAN+rVV10": {"on_each_member's_sign": {"agree": 2, "disagree": 0}, "on_each_pair's_order": {"agree": 1, "disagree": 0}, "mean_difference": 0.065, "mean_absolute_difference_as_percent_of_the_mean_size": 3.9, "mean_absolute_difference_in_changes_between_members_as_percent_of_their_mean_size": 58.3}, "rev-vdW-DF2 against r²SCAN+rVV10": {"on_each_member's_sign": {"agree": 2, "disagree": 0}, "on_each_pair's_order": {"agree": 1, "disagree": 0}, "mean_difference": -0.01, "mean_absolute_difference_as_percent_of_the_mean_size": 1.8, "mean_absolute_difference_in_changes_between_members_as_percent_of_their_mean_size": 50.0}, "RPBE against r²SCAN+rVV10": {"on_each_member's_sign": {"agree": 2, "disagree": 0}, "on_each_pair's_order": {"agree": 0, "disagree": 0, "too_close_to_tell": 1}, "mean_difference": 0.755, "mean_absolute_difference_as_percent_of_the_mean_size": 45.5, "mean_absolute_difference_in_changes_between_members_as_percent_of_their_mean_size": 125.0}}}]}